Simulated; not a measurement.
{"formula": "Sc2IrSi2", "space_group": "P4/mbm", "property": "orbital make-up of the electronic states", "method": {"name": "r²SCAN, with Löwdin's projections of the states", "program": "our DFT code", "known_error": "In our tests on 61 crystals, our DFT code and VASP agreed within 0.05 eV on a centre and 1 point on a share nine times in ten, but another choice of orbitals often changes a share by 10 to 60% of itself, and typically moves a centre by 0.1 eV, or by 0.3 for an early metal's d and 0.7 for a metal's p."}, "notes": ["Our DFT code projects the states on free atoms' orbitals, made orthogonal by Löwdin's method, and our own script averages over energy, so counts and shares are approximate.", "A shell's centre is the mean energy of the middle 80% of its filled states, over all its element's atoms, and its marks are the means around their 10% and 90% points. Its count includes its share of the bonds, so a formally empty shell has one too.", "Energies are from the Fermi level, and states are counted down to −12 eV, or −17 for Sc 3d and Si 3p. A shell may have gaps between its marks, so its centre is a mean and needn't be a level. Weight in a distant band can pull a mark far out, and the centre too.", "Densities of states are of both spins, and are converged to about 5%, except beside narrow peaks and in dips. Those at the Fermi level are averaged over about 0.1 eV, so beside a steep edge they take in its tail.", "The rest of the states lies in shells that aren't named, such as most elements' outer s, or in no orbital, as between the atoms. Most metals' empty p shells aren't projected on, so their neighbours' counts and shares take in part of that weight.", "The d shell of Sc is wide enough to take in part of the neighbours' states, so its weight in the filled states and at the Fermi level can be too high.", "These states are calculated without spin–orbit coupling, which would split Ir 5d."], "caution": "The crystal's structure or ground state is in some doubt; see the notes after the results.", "structure": {"cell": {"a": 6.287, "c": 4.17}, "sites": [["Sc", "4g", 0.1728, 0.6728, 0], ["Ir", "2b", 0, 0, 0.5], ["Si", "4h", 0.3654, 0.8654, 0.5]], "relaxed_in": "r²SCAN", "starting_structure": "a calculated one from the Open Quantum Materials Database"}, "values": {"filled_shells": {"Sc 3d": {"electrons_per_atom": 1.9, "centre_eV": -2.09, "lower_mark_eV": -6.3, "upper_mark_eV": -0.2}, "Ir 5d": {"electrons_per_atom": 8.1, "centre_eV": -3.08, "lower_mark_eV": -5.3, "upper_mark_eV": -1.4}, "Si 3p": {"electrons_per_atom": 3.1, "centre_eV": -3.52, "lower_mark_eV": -6.8, "upper_mark_eV": -1.3}}, "states_at_the_fermi_level_per_eV_per_atom": 0.57, "mean_states_per_eV_per_atom_in_ranges_from_the_fermi_level": {"−1.5 to 0 eV": 0.47, "−0.3 to 0 eV": 0.57, "0 to 0.3 eV": 0.5, "0 to 1.5 eV": 0.39}, "shares_at_the_fermi_level_percent": {"Sc 3d": 64, "Ir 5d": 13, "Si 3p": 9, "the rest": 14}, "states_at_the_fermi_level_per_eV_per_atom_of_its_element": {"Sc 3d": 0.92, "Ir 5d": 0.38, "Si 3p": 0.12}}, "ground_state": {"method": "r²SCAN", "program": "our DFT code", "energy_above_hull_meV_per_atom": 12, "magnetic_order": "none"}, "notes_on_the_results": {"notes": ["Within 1.5 eV of the Fermi level the density of states, per eV and atom and averaged over about 0.1 eV, is highest (0.83) at the lower end of that range. Within 1.5 eV of the Fermi level it is lowest (0.25) at +0.60 eV.", "The remaining notes are on the crystal's structure and ground state.", "Learned potentials relaxed some other structures of this formula and put them higher, and DFT didn't calculate them, so one may still be lower."]}, "run_times": {"this_property": ["Our DFT code, r²SCAN single point with density of states (10 atoms, 324 k-points, 1,936-point k-mesh for the density of states): 13 s on 16 vCPUs (AMD EPYC)."]}}